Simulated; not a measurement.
{"material": "anatase TiO₂ with 1 La for Ti and 1 V for Ti in 16 formula units, in the lowest arrangement found, stress-free", "wanted": "its permittivity, soft modes and gap, as a capacitor's dielectric", "series": ["anatase TiO₂ with 1 M for Ti and 1 V for Ti in 16 formula units, in the lowest arrangement found, stress-free: M changes", "anatase TiO₂ with 1 La for Ti in 16 formula units, made neutral, in the lowest arrangement found, stress-free: what makes it neutral changes", "anatase TiO₂ with 1 La for Ti and 1 M for Ti in 16 formula units, in the lowest arrangement found, stress-free: M changes", "anatase TiO₂ with n times 1 La for Ti and 1 V for Ti, in the lowest arrangement found, stress-free: the share changes"], "method": "Plane-wave PAW DFT in VASP 6.6.1 (a patched build, r10), at 0 K and without spin, in a neutral periodic cell, Ti₁₄LaVO₃₂. It has a cutoff of 600 eV, mostly the GW potentials, a correction for Pulay stress, and 4 k-points, moved a quarter of a step off Γ. The learned potential PET-MAD relaxed all 5 distinct arrangements of the added and missing atoms. It then searched for distortions from 184 shaken starts, and PBEsol relaxed its lowest 6 minima and went on from the lowest. The arrangements had two searches, of which the second and longer favoured symmetric ones, and replaced the first only if PBEsol put it 3 meV per formula unit lower. Each functional relaxed the atoms and the lattice itself, and went on downhill wherever a vibration at Γ was unstable, alone or with a strain, whose stiffness was taken from the learned potential. So only distortions with this cell's period were tried. Force constants are by central differences: along all 141 directions in PBEsol, and along the soft and polar ones (23 in r²SCAN+rVV10 and 45 in the LDA) in the others, with PBEsol's between the rest. Optical permittivities and Born charges are by perturbation theory, which VASP doesn't have for meta-GGAs. So each permittivity that is labelled r²SCAN+rVV10 has that functional's structure and forces, but PBEsol's optical part and Born charges on that structure. For fields of 1 MV/cm, the atoms are relaxed at fixed strain under the field's forces on their zero-field Born charges, with the symmetry that the field leaves. Gaps are on a finer mesh through Γ. A hybrid's is for the r²SCAN+rVV10 structure, as PBEsol's gap there plus the hybrid's change from it on a coarse mesh. The dielectric-dependent hybrid is PBE0 with its share of exact exchange set to 1 over PBEsol's mean optical permittivity there.", "definitions": "Permittivities are relative and at fixed strain, for one domain with classical ions at 0 K, and have no part from moving walls, hopping defects or carriers. a, b and c are the conventional axes of the ideal anatase structure, as this cell deforms them. Where it shears them, values along a, b and c are along the three perpendicular directions that lie nearest to them. A mean is a third of the trace. A numerical range is for every force constant being 0.1 eV/Å² stiffer or softer, and a permittivity is given as over a value where a direction that carries a dipole is too flat to resolve. The permittivity between two fields is the change in electric displacement over the change in field, each applied to the relaxed cell. An axis's soft mode is the lowest transverse vibration that gives at least a tenth of the ions' permittivity along it, or else the one that gives most. Where several give about a tenth, a slight change in the forces can change which that is. A negative frequency is an imaginary one. A polar distortion is one that allows a polarisation which the ions on their ideal sites wouldn't, and may be only a dopant's off-centring. Shifts are from the nearest ideal sites, less the anions' mean shift. Their polarisation has no part from the electrons, and includes that of the atoms that move around a dopant or vacancy, which isn't ferroelectricity. Space groups hold within 0.012 Å, and coordinations are Hoppe's effective ones. A cell's framework is the bonds of the cations on Ti's sites, up to 1.3 times each one's mean length. The cell counts as its phase while it keeps most of the ideal framework's bonds, gains few others, and keeps roughly its shape, so it may be tilted, distorted, or rebuilt around a dopant.", "known_errors": ["Against measurements, where the first method is judged by marks that were set beforehand. In these checks alone, a cell with any polar distortion counts as having a 1/ε of 0, since none of the measured crystals is ferroelectric.", "1/ε of rutile, anatase, SnO₂ and GeO₂ at room temperature, in r²SCAN+rVV10, PBEsol and the LDA: 7 values are off by a mean 27%, 31% and 21%, or with signs −23%, −31% and −19% (mark 20%). That misses.", "1/ε of rutile, titanates and BaZrO₃ under 50 K, in r²SCAN+rVV10, PBEsol and the LDA: 6 values are off by a mean 32%, 49% and 31%, or with signs −27%, −49% and −2.7% (mark 20%). That misses.", "1/ε between undoped oxides or their axes, in r²SCAN+rVV10, PBEsol and the LDA: 20 changes are off by 23%, 24% and 26% of their mean size (mark 50%); the sign is right in 20, 20 and 20 of 20 (mark 80%). That passes. Scored again afterwards, with each polar cell's own permittivity: 20 changes are off by 24%, 26% and 26% of their mean size; the sign is right in 20, 19 and 20 of 20.", "1/ε with doping or alloying, in rutile, perovskites and MgO, where Al in rutile has only a sign, in r²SCAN+rVV10, PBEsol and the LDA: 7 changes are off by 132%, 122% and 136% of their mean size (mark 50%); the sign is right in 8, 5 and 7 of 10 (mark 80%). That misses. Scored again afterwards, with each polar cell's own permittivity: 7 changes are off by 62%, 72% and 63% of their mean size; the sign is right in 8, 6 and 7 of 10.", "SrTiO₃'s permittivity between ±1 MV/cm at room temperature, from a fit that is probably extrapolated, and which of two directions in rutile a field lowers more, in r²SCAN+rVV10, PBEsol and the LDA: 1 value is off by 39%, 54% and 17%, or with signs 39%, 54% and 17% (mark 30%); the sign is right in 1, 1 and 1 of 1 (mark 100%). That misses.", "Undoped oxides' soft modes at room temperature, in r²SCAN+rVV10, PBEsol and the LDA: 11 values are off by a mean 17%, 27% and 15%, or with signs −14%, −27% and −9% (mark 15%). That misses.", "Undoped oxides' lattice constants at room temperature, in r²SCAN+rVV10, PBEsol and the LDA: 12 values are off by a mean 0.2%, 0.3% and 1.2%, or with signs −0.2%, −0.3% and −1.2% (mark 0.5%). That passes.", "Undoped oxides' optical permittivity, which for the first method is PBEsol's on its structure, in r²SCAN+rVV10, PBEsol and the LDA: 7 values are off by a mean 15%, 16% and 15%, or with signs 15%, 16% and 15% (mark 10%). That misses.", "Undoped oxides' gaps, mostly optical ones, in HSE06, the dielectric-dependent hybrid, r²SCAN+rVV10, PBEsol and the LDA: 18 values are off by a mean 8%, 6%, 29%, 42% and 40%, or with signs −2.6%, 3.0%, −29%, −42% and −40% (mark 10%); 11 changes are off by 38%, 20%, 38%, 48% and 43% of their mean size (mark 50%); the sign is right in 10, 11, 10, 9 and 10 of 11 (mark 80%). That passes.", "A ferroelectric cell's permittivity is that of one frozen domain. So a dopant or strain that makes it more polar can lower it here, and yet raise it at room temperature, by bringing the Curie point nearer. No such permittivity has a check against measurements.", "A finer k-mesh moved a soft mode's force constant by up to 0.1 eV/Å² in rutile, anatase and SrTiO₃, which is about 3% of a permittivity of 100, and 30% of one of 1,000. Equivalent axes can differ by as much. Four cases were repeated whole on finer meshes, which moved their gaps by under 1%.", "In the first 63 repeats in Quantum ESPRESSO, with other potentials, PBEsol's 1/ε differed by a median 3%. Soft crystals differed more: KTaO₃'s permittivity was about 330 here and 2,500 there, and BaO's 109 and 75.", "A doped cell is one arrangement, and not an average over them. So the arrangement, and the cell's shape, can decide the sign of a change, and of a trend with the share.", "The learned potential slightly favours polar forms. Of the first 135 cells that were searched again from another seed, two ended lower, by 1 and 4 meV per formula unit. "], "doubts": ["Some of these results are doubtful; see the notes after them."], "static_permittivity_along_a_b_c": {"r²SCAN+rVV10": [54.6, 43.9, 30.9], "PBEsol": [55.4, 47.2, 32.6], "LDA": [115, 39.7, 29.3]}, "mean_static_permittivity": {"r²SCAN+rVV10": 43.2, "PBEsol": 45.0, "LDA": 61.2}, "principal_static_permittivities": {"r²SCAN+rVV10": [29.4, 45.4, 54.7], "PBEsol": [30.7, 49.0, 55.4], "LDA": [27.7, 40.7, 115]}, "optical_permittivity_along_a_b_c": {"PBEsol on the r²SCAN+rVV10 structure": [6.6, 6.37, 6.1], "PBEsol": [6.58, 6.37, 6.09], "LDA": [6.75, 6.46, 6.17]}, "along a (the most polarisable axis in PBEsol)": {"static_permittivity's_numerical_range": {"r²SCAN+rVV10": [53.5, 55.8], "PBEsol": [54.3, 56.5], "LDA": [104, 131]}, "permittivity_between_fields_of_±1_MV_per_cm": {"r²SCAN+rVV10": 116, "PBEsol": 86.5, "LDA": 90.8}, "polarisation_gained_in_each_field_uC_per_cm2": {"r²SCAN+rVV10": [9.46, 10.88], "PBEsol": [10.06, 5.09], "LDA": [6.52, 9.39]}, "energy_stored_in_each_field_J_per_cm3": {"r²SCAN+rVV10": [3.01, 3.3], "PBEsol": [2.81, 2.64], "LDA": [2.78, 2.93]}}, "soft_mode_along_a_b_c_per_cm": {"r²SCAN+rVV10": [254, 267, 312], "PBEsol": [245, 258, 302], "LDA": [62, 275, 319]}, "its_share_of_the_ions'_permittivity": {"r²SCAN+rVV10": [0.3, 0.24, 0.14], "PBEsol": [0.35, 0.2, 0.16], "LDA": [0.54, 0.19, 0.15]}, "the_cell's_lowest_and_highest_optical_vibration_per_cm": {"PBEsol": [55, 986]}, "gap_eV": {"r²SCAN+rVV10": 2.22, "PBEsol": 1.95, "LDA": 1.9, "HSE06": 3.45, "dielectric-dependent hybrid": 3.35}, "dielectric-dependent_hybrid's_share_of_exact_exchange": 0.157, "space_group": {"r²SCAN+rVV10": "P1, with a polar distortion", "PBEsol": "P1, with a polar distortion", "LDA": "P1, with a polar distortion"}, "a_b_c_A": {"r²SCAN+rVV10": [3.782, 3.785, 9.872], "PBEsol": [3.779, 3.78, 9.89], "LDA": [3.739, 3.746, 9.821]}, "angles_deg": {"r²SCAN+rVV10": [89.7, 89.9, 90.1], "PBEsol": [89.4, 90.0, 90.1], "LDA": [89.4, 89.9, 90.0]}, "volume_per_formula_unit_A3": {"r²SCAN+rVV10": 35.32, "PBEsol": 35.32, "LDA": 34.39}, "mean_polar_shift_of_Ti_along_a_b_c_A": {"r²SCAN+rVV10": [-0.003, 0.0, -0.051], "PBEsol": [-0.004, -0.004, -0.049], "LDA": [0.002, -0.004, -0.054]}, "polarisation_of_the_ions'_shifts_by_formal_charges_uC_per_cm2": {"r²SCAN+rVV10": 8.0, "PBEsol": 7.5, "LDA": 8.5}, "what_explains_them_in_r²SCAN+rVV10": {"by_element": {"Ti": {"mean_bond_A": 1.943, "shortest_bond_A": 1.762, "coordination": 5.7, "largest_shift_A": 0.36, "mean_PBEsol_born_charge_along_a_b_c_e": [6.28, 6.15, 5.54]}, "V": {"mean_bond_A": 1.783, "shortest_bond_A": 1.608, "coordination": 4.4, "largest_shift_A": 0.48, "mean_PBEsol_born_charge_along_a_b_c_e": [6.91, 5.45, 6.29]}, "La": {"mean_bond_A": 2.311, "shortest_bond_A": 2.219, "coordination": 5.7, "largest_shift_A": 0.27, "mean_PBEsol_born_charge_along_a_b_c_e": [4.74, 3.94, 4.88]}, "O": {"largest_shift_A": 0.89, "mean_PBEsol_born_charge_along_a_b_c_e": [-3.11, -2.98, -2.77]}}, "framework's_bonds": {"ideal": 96, "lost": 1, "new": 0}, "valence_edge": {"over_the_mean_potential_at_the_oxygen_cores_eV": 122.43, "elements'_shares": {"O": 0.97}}, "conduction_edge": {"over_the_mean_potential_at_the_oxygen_cores_eV": 124.65, "elements'_shares": {"V": 0.75, "O": 0.15, "Ti": 0.11}}}, "changes": {"from": "anatase TiO₂, stress-free", "1000 over the mean static permittivity": {"r²SCAN+rVV10": 2.2, "PBEsol": 2.9, "LDA": -6.1, "methods_agree_on_the_sign": "no"}, "the permittivity between fields of ±1 MV/cm along the most polarisable axis": {"r²SCAN+rVV10": 58.7, "PBEsol": 23.9, "LDA": 37.7, "methods_agree_on_the_sign": "yes"}, "the gap, in eV": {"r²SCAN+rVV10": -0.33, "PBEsol": -0.19, "LDA": -0.21, "HSE06": -0.24, "dielectric-dependent hybrid": -0.15, "methods_agree_on_the_sign": "yes"}}, "r²SCAN+rVV10_structure": {"cell_A": [[7.563, -0.008, 0.005], [-0.008, 7.57, 0.017], [0.005, 0.022, 9.872]], "fractional_positions": {"Ti": "0.9991 0.0025 0.9958; 0.2463 0.2599 0.4994; 0.0134 0.2504 0.2464; 0.2458 0.0056 0.7420; 0.9975 0.5049 0.9882; 0.2470 0.7607 0.4973; 0.0013 0.7495 0.2458; 0.2348 0.5089 0.7351; 0.4987 0.9790 0.9848; 0.7565 0.2613 0.5029; 0.7530 0.0050 0.7426; 0.7576 0.7615 0.4974; 0.5017 0.7145 0.2738; 0.7406 0.5105 0.7362", "V": "0.5135 0.2041 0.2808", "La": "0.4942 0.4680 0.0078", "O": "0.0035 0.0053 0.1987; 0.2541 0.2520 0.6989; 0.0003 0.2496 0.4482; 0.2477 0.9985 0.9454; 0.2542 0.0068 0.5391; 0.0045 0.2557 0.0394; 0.2542 0.2475 0.2957; 0.9994 0.0103 0.7886; 0.0005 0.5011 0.1982; 0.2369 0.7578 0.6964; 0.0012 0.7676 0.4520; 0.2275 0.5386 0.9315; 0.2319 0.5050 0.5353; 0.9947 0.7573 0.0450; 0.2476 0.7463 0.2964; 0.9976 0.4813 0.7744; 0.5020 0.9931 0.2987; 0.7443 0.2520 0.6984; 0.5018 0.2655 0.4648; 0.7505 0.0034 0.9460; 0.7485 0.0062 0.5401; 0.4975 0.1795 0.0903; 0.7478 0.2420 0.2943; 0.4994 0.9919 0.7885; 0.5033 0.4853 0.2435; 0.7603 0.7579 0.6981; 0.5007 0.7350 0.4696; 0.7656 0.5277 0.9318; 0.7671 0.5057 0.5358; 0.5007 0.7767 0.0808; 0.7549 0.7487 0.2973; 0.4985 0.5024 0.7625"}}, "notes_on_the_results": {"doubts": ["In r²SCAN+rVV10 and PBEsol a field of 1 MV/cm seems to switch the cell to another polarisation or form, which may even lie slightly lower, so the permittivity between the fields includes that jump, and may not be reversible.", "In r²SCAN+rVV10, PBEsol and the LDA the cell is polar, so its permittivity may be a frozen ferroelectric's, and far from that at room temperature."]}, "run_times": ["a search with the learned potential PET-MAD (48 atoms): 227 s on 16 vCPUs (Intel Xeon).", "a search with the learned potential PET-MAD (48 atoms): 472 s on 32 vCPUs (AMD EPYC).", "PBEsol relaxation in VASP, 7 runs (48 atoms): 339 to 943 s each on 32 vCPUs (AMD EPYC, Intel Xeon).", "PBEsol forces on displaced atoms in VASP, 11 runs (48 atoms): 1,867 to 3,837 s each on 32 vCPUs (AMD EPYC, Intel Xeon).", "r²SCAN+rVV10 relaxation in VASP, 2 runs (48 atoms): 1,101 to 1,505 s each on 32 vCPUs (AMD EPYC).", "PBEsol permittivity and Born charges by perturbation theory in VASP, 2 runs (48 atoms): 1,969 to 2,548 s each on 32 vCPUs (AMD EPYC).", "r²SCAN+rVV10 forces on displaced atoms in VASP, 6 runs (48 atoms): 1,063 to 2,433 s each on 32 vCPUs (AMD EPYC, Intel Xeon).", "r²SCAN+rVV10 relaxation under constant forces in VASP, 9 runs (48 atoms): 1,134 to 2,276 s each on 32 vCPUs (AMD EPYC, Intel Xeon).", "r²SCAN+rVV10 levels on a fine mesh in VASP (48 atoms): 1,781 s on 32 vCPUs (AMD EPYC).", "PBEsol relaxation under constant forces in VASP, 2 runs (48 atoms): 458 to 863 s each on 32 vCPUs (AMD EPYC, Intel Xeon).", "PBEsol levels on a fine mesh in VASP, 2 runs (48 atoms): 888 to 1,001 s each on 32 vCPUs (AMD EPYC).", "LDA relaxation in VASP (48 atoms): 631 s on 32 vCPUs (AMD EPYC).", "LDA forces on displaced atoms in VASP, 9 runs (48 atoms): 209 to 2,463 s each on 32 vCPUs (AMD EPYC, Intel Xeon).", "LDA permittivity and Born charges by perturbation theory in VASP (48 atoms): 1,531 s on 32 vCPUs (AMD EPYC).", "LDA relaxation under constant forces in VASP, 2 runs (48 atoms): 818 to 830 s each on 32 vCPUs (AMD EPYC).", "LDA levels on a fine mesh in VASP (48 atoms): 1,269 s on 32 vCPUs (AMD EPYC).", "HSE06 single point in VASP (48 atoms): 1,306 s on 32 vCPUs (AMD EPYC).", "dielectric-dependent hybrid single point in VASP (48 atoms): 1,298 s on 32 vCPUs (AMD EPYC)."]}